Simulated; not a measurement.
{"formula": "KHIBr", "space_group": "Pm", "property": "band gap", "method": {"name": "HSE06, without phonons or spin–orbit coupling, but for the values that name the coupling", "program": "dft"}, "notes": ["The change that spin–orbit coupling makes to the gap is from HSE06 made self-consistent with it.", "Coordinates of k are in the reciprocal axes of the conventional cell."], "structure": {"cell": {"a": 4.746, "b": 4.624, "c": 6.78, "beta": 100.58}, "sites": [["K", "1a", 0, 0, 0], ["H", "1b", 0.1522, 0.5, 0.5383], ["I", "1b", 0.4515, 0.5, 0.8335], ["Br", "1b", 0.925, 0.5, 0.3499]], "relaxed_in": "r²SCAN+rVV10", "starting_structure": "a calculated one from the Alexandria database"}, "values": {"band_gap_eV": 4.83, "gap_type": "indirect", "valence_top_at": "zone-boundary point k = (0, 0.5, 0)", "conduction_bottom_at": "Γ", "least_direct_gap_eV": 4.94, "least_direct_gap_at": "Γ", "band_gap_with_spin_orbit_eV": 4.62, "gap_type_with_spin_orbit": "indirect, but nearly direct", "least_direct_gap_with_spin_orbit_eV": 4.64}, "ground_state": {"method": "r²SCAN+rVV10", "program": "dft", "energy_above_hull_meV_per_atom": 65, "band_gap_eV": 4.32, "band_gap_with_spin_orbit_eV": 4.13, "magnetic_order": "none"}, "notes_on_the_results": {"on_the_method": {"known_error": "In our tests on ten ionic halides to which it gave 4 to 6 eV, HSE06 was 1.1 to 2.6 eV narrower than the measured band gap."}}, "run_times": {"this_property": ["HSE06 single point with band energies (4 atoms, 40 k-points, bands at 5 k-points): 9 s on 16 vCPUs (Intel Xeon).", "HSE06 single point (4 atoms, 24 k-points): 5 s on 16 vCPUs (Intel Xeon).", "HSE06+SOC single point (4 atoms, 24 k-points): 13 s on 16 vCPUs (Intel Xeon).", "Together these used 7.2 vCPU-minutes."]}}